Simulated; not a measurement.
{"formula": "Ba3Tc2O7", "space_group": "I4/mmm", "property": "orbital make-up of the electronic states", "method": {"name": "r²SCAN, with Löwdin's projections of the states", "program": "our DFT code", "known_error": "In our tests on 61 crystals, our DFT code and VASP agreed within 0.05 eV on a centre and 1 point on a share nine times in ten, but another choice of orbitals often changes a share by 10 to 60% of itself, and typically moves a centre by 0.1 eV, or by 0.3 for an early metal's d and 0.7 for a metal's p."}, "notes": ["Our DFT code projects the states on free atoms' orbitals, made orthogonal by Löwdin's method, and our own script averages over energy, so counts and shares are approximate.", "A shell's centre is the mean energy of the middle 80% of its filled states, over all its element's atoms, and its marks are the means around their 10% and 90% points. Its count includes its share of the bonds, so a formally empty shell has one too.", "What a shell has below the lowest energy that is counted, as in the 2s bands of N, O and F, is left out, so its count can be short.", "Energies are from the valence-band top, and states are counted down to −12 eV, or −17 for Ba 5p. A shell may have gaps between its marks, so its centre is a mean and needn't be a level. Weight in a distant band can pull a mark far out, and the centre too.", "The shares of the highest filled and the lowest empty state are means over any states that are degenerate with them. Those within 0.3 eV can differ, since a flatter band nearby can outweigh that state.", "The rest of the states lies in shells that aren't named, such as most elements' outer s, or in no orbital, as between the atoms. Most metals' empty p shells aren't projected on, so their neighbours' counts and shares take in part of that weight.", "The empty d shell of Ba is projected on for the shares, and not for the counts.", "The d shell of Ba is wide enough to take in part of the neighbours' states, so its weight in the filled states can be too high.", "These states are calculated without spin–orbit coupling, which would split Ba 5p.", "The remaining notes are on the crystal's structure and ground state.", "r²SCAN can choose the wrong magnetic order, or give one to a crystal that really has none."], "caution": "The crystal's structure or ground state is in some doubt; see the notes after the results.", "values": {"filled_shells": {"Ba 5p": {"electrons_per_atom": 5.9, "centre_eV": -11.98, "lower_mark_eV": -12.4, "upper_mark_eV": -10.5}, "Tc 4d": {"electrons_per_atom": 4.8, "centre_eV": -3.54, "lower_mark_eV": -6.4, "upper_mark_eV": -0.3}, "O 2p": {"electrons_per_atom": 5.1, "centre_eV": -3.59, "lower_mark_eV": -6.0, "upper_mark_eV": -1.6}}, "shares_within_0.3_eV_of_the_valence_band_top_percent": {"Tc 4d": 53, "O 2p": 42, "Ba 5d": 3, "the rest": 2}, "shares_within_0.3_eV_of_the_conduction_band_bottom_percent": {"Tc 4d": 73, "O 2p": 17, "Ba 5d": 7, "the rest": 3}, "shares_of_the_highest_filled_state_percent": {"Tc 4d": 54, "O 2p": 43, "Ba 5d": 2, "the rest": 1}, "shares_of_the_lowest_empty_state_percent": {"Tc 4d": 85, "O 2p": 1, "Ba 5d": 1, "the rest": 14}}, "structure": {"cell": {"a": 4.03, "c": 21.485}, "sites": [["Ba", "2a", 0, 0, 0], ["Ba", "4e", 0, 0, 0.1844], ["Tc", "4e", 0, 0, 0.4046], ["O", "2b", 0, 0, 0.5], ["O", "4e", 0, 0, 0.3106], ["O", "8g", 0, 0.5, 0.0954]], "relaxed_in": "r²SCAN", "starting_structure": "a calculated one from the Alexandria database"}, "ground_state": {"method": "r²SCAN", "program": "our DFT code", "energy_above_hull_meV_per_atom": 0, "magnetic_order": "antiferromagnetic"}, "notes_on_the_results": {"notes": ["The highest energy at which Ba 5p holds most of the states is −11.54 eV, and the next band begins 4.35 eV above that.", "The remaining notes are on the crystal's structure and ground state.", "Without a U, the gap in r²SCAN of a compound with moments on an open d shell can be several times too narrow."]}, "run_times": {"this_property": ["Our DFT code, r²SCAN single point with density of states, 2 runs (24 atoms, 5×5×5 k-mesh, 10×10×10 k-mesh for the density of states, spin-polarised): 3.2 to 4.2 min each on 16 vCPUs (Intel Xeon).", "Of these, the runs added for the analysis of the shells (methods run: r²SCAN) used 67 vCPU-minutes.", "Of these, the runs added for the analysis of the band edges (methods run: r²SCAN) used 51 vCPU-minutes.", "A calculation may also rest on runs that weren't added for it."]}}